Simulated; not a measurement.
{"formula": "Ti4CoC2", "space_group": "Cmcm", "property": "Bader charges", "method": {"name": "r²SCAN, with Bader's analysis of the density", "program": "our DFT code", "known_error": "In our tests on over 100 crystals, our DFT code's and VASP's mean charges of an element differed by 0.01 e in the median, and by about 0.3 e at most, in perchlorates, where our DFT code's match a calculation with all the electrons."}, "notes": ["Sites are numbered by element in the order of the structure's list, and are given only where an element's atoms differ by 0.05 e or more.", "A Bader charge is not an oxidation state: in a salt it's usually smaller, and in an alloy it also counts how the atoms share the space.", "Our own script averages the atoms' charges, and gives any maximum of the density on a bond between two like atoms of a non-metal or metalloid to those atoms.", "Electrons between the atoms, as in an electride, count as an atom's unless the density has a maximum there.", "The remaining notes are on the crystal's structure and ground state.", "r²SCAN puts the magnetic metals Cr, Fe and Co too low in energy beside many of their compounds, so one that has been made can seem unstable, most of all where that element is among its competing phases.", "r²SCAN can give a metal moments that are too large, or that the real one lacks, and can choose the wrong order."], "structure": {"cell": {"a": 3.055, "b": 10.223, "c": 11.004}, "sites": [["Ti", "4a", 0, 0, 0], ["Ti", "4c", 0, 0.4372, 0.25], ["Ti", "8f", 0, 0.269, 0.6088], ["Co", "4c", 0, 0.114, 0.25], ["C", "8f", 0, 0.3656, 0.0613]], "relaxed_in": "r²SCAN", "starting_structure": "a calculated one from the Alexandria database"}, "values": {"mean_charges_e": {"Ti": 1.47, "Co": -1.86, "C": -2.0}, "charges_of_unlike_sites_e": {"Ti1": 1.63, "Ti2": 1.27, "Ti3": 1.48}, "mean_basin_volumes_Å3": {"Ti": 9.8, "Co": 20.2, "C": 13.3}}, "ground_state": {"method": "r²SCAN", "program": "our DFT code", "energy_above_hull_meV_per_atom": 94, "magnetic_order": "antiferromagnetic"}, "run_times": {"this_property": ["Our DFT code, r²SCAN single point with Bader charges (28 atoms, 288 k-points, spin-polarised): 2.7 min on 16 vCPUs (Intel Xeon)."]}}